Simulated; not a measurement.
{"formula": "WPt2", "space_group": "Cmcm", "property": "Bader charges", "method": {"name": "r²SCAN, with Bader's analysis of the density", "program": "our DFT code", "known_error": "In our tests on over 100 crystals, our DFT code's and VASP's mean charges of an element differed by 0.01 e in the median, and by about 0.3 e at most, in perchlorates, where our DFT code's match a calculation with all the electrons."}, "notes": ["A Bader charge is not an oxidation state: in a salt it's usually smaller, and in an alloy it also counts how the atoms share the space.", "Our own script averages the atoms' charges, and gives any maximum of the density on a bond between two like atoms of a non-metal or metalloid to those atoms.", "Electrons between the atoms, as in an electride, count as an atom's unless the density has a maximum there.", "The values leave out spin–orbit coupling."], "caution": "The crystal's structure or ground state is in some doubt; see the notes after the results.", "values": {"mean_charges_e": {"W": 1.2, "Pt": -0.6}, "mean_basin_volumes_Å3": {"W": 13.0, "Pt": 16.3}}, "structure": {"cell": {"a": 8.317, "b": 4.836, "c": 4.538}, "sites": [["W", "4c", 0, 0.1797, 0.25], ["Pt", "8g", 0.1643, 0.6771, 0.25]], "relaxed_in": "r²SCAN", "starting_structure": "a calculated one from the Alexandria database"}, "ground_state": {"method": "r²SCAN", "program": "our DFT code", "energy_above_hull_meV_per_atom": 5, "magnetic_order": "none"}, "notes_on_the_results": {"notes": ["The remaining notes are on the crystal's structure and ground state.", "The crystal lies 5 meV per atom above another structure of this formula, one from the Materials Project in space group Immm."]}, "run_times": {"this_property": ["Our DFT code, r²SCAN single point with Bader charges (6 atoms, 1,024 k-points): 19 s on 4 vCPUs (AMD EPYC)."]}}